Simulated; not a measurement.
{"formula": "CsLaFeS3", "space_group": "P2_1/m", "property": "magnetic ground state among collinear orders", "method": {"name": "r²SCAN+rVV10", "program": "dft", "known_error": "On insulators without a U in our tests, it told rightly whether a magnet has a net moment or is an antiferromagnet in 124 of 135, missed measured ordered moments by 0.4 μB on average, and gave an order to 9 of 22 that really have none. Its competing phases and elements may have used any of our builds. Put on one zero, their energies agreed within 0.13 meV per atom in nine of ten, but about one magnetic run in fifty ended in another state."}, "notes": ["The moments are spins alone, and a site's is that within a sphere whose radius is about 0.4 of its atom's shortest bond.", "A label such as S1 counts that element's sites, in the structure's order.", "r²SCAN's large moments can open a gap in a chalcogenide or pnictide of Fe, Co or Ni that is really a metal, as FeSe is, though a real gap may also be over twice as wide.", "r²SCAN puts the magnetic metals Cr, Fe and Co too low in energy beside many of their compounds, so this crystal's energy above the hull may be too high."], "caution": "Some of these results are doubtful; see the notes after them.", "structure": {"cell": {"a": 9.642, "b": 4.123, "c": 9.612, "beta": 107.36}, "sites": [["Cs", "2e", 0.1933, 0.25, 0.2262], ["La", "2e", 0.6627, 0.25, 0.155], ["Fe", "2e", 0.0733, 0.25, 0.5897], ["S", "2e", 0.1252, 0.25, 0.8385], ["S", "2e", 0.5416, 0.25, 0.8458], ["S", "2e", 0.8305, 0.25, 0.4709]], "relaxed_in": "r²SCAN+rVV10", "starting_structure": "a calculated one from the Open Quantum Materials Database"}, "values": {"magnetic_order": "antiferromagnetic", "kind_of_order_is_decided_in_this_method": true, "net_moment_μB_per_formula_unit": 0.0, "site_moments_μB": {"Fe": [3.14, -3.14], "S1": [0.07, -0.07], "S3": [0.07, -0.07]}, "list_of_orders": [{"order": "spins opposed in none of the Fe–Fe pairs at 2.76 Å, all at 8.71 Å and none at 9.21 Å", "energy_meV_per_magnetic_atom": -0.9}, {"order": "spins opposed in 1/4 of the Fe–Fe pairs at 2.76 Å, 3/4 at 8.71 Å and 3/4 at 9.21 Å", "energy_meV_per_magnetic_atom": -0.8}, {"order": "spins opposed in none of the Fe–Fe pairs at 2.76 Å, all at 8.71 Å and all at 9.21 Å", "energy_meV_per_magnetic_atom": -0.6}, {"order": "spins opposed in none of the Fe–Fe pairs at 2.76 Å, none at 8.71 Å and all at 9.21 Å", "energy_meV_per_magnetic_atom": -0.4}, {"order": "parallel spins", "energy_meV_per_magnetic_atom": 0}, {"order": "the ground state's order (spins opposed in half of the Fe–Fe pairs at 2.76 Å, half at 8.71 Å and half at 9.21 Å)", "energy_meV_per_magnetic_atom": 6.6}, {"order": "spins opposed in all of the Fe–Fe pairs at 2.76 Å, none at 8.71 Å and none at 9.21 Å", "energy_meV_per_magnetic_atom": 118}]}, "ground_state": {"method": "r²SCAN+rVV10", "program": "dft", "energy_above_hull_meV_per_atom": 68}, "notes_on_the_results": {"notes": ["By their coarse meshes of k-points, the list's energies can be several meV off.", "Spins are opposed in half of the Fe–Fe pairs at 2.79 Å. The spins form alternating (012) layers, 3.1 Å apart.", "This is the lowest state found from 12 collinear starts. The list's distances and energies, per Fe, are from rougher runs with fewer k-points, on the structure relaxed from parallel spins. With the two compared states relaxed and with the full k-points, this state lies 33 meV per Fe below parallel spins. The order that is lowest in the list has no final run to set against this one, so the pattern of the opposed spins is in doubt. The list leaves out further states, from +0.8 up.", "In its magnetic order, a distortion shifts atoms by up to 0.07 Å, which is averaged out in the structure that is given."]}}